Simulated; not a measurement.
{"formula": "Bi2CoFeO6", "space_group": "P4mm", "property": "altermagnetism and spin splitting", "method": {"name": "r²SCAN+U (U = 2.3 eV on Co and 2.5 eV on Fe)", "program": "dft", "known_error": "Its classing of a given order agreed with a second analysis for all 137 antiferromagnets in our tests, so it is as sure as the calculated order and structure."}, "notes": ["In the calculated order, spins are opposed in all of the Co–Co pairs at 3.72 Å and in all of the Fe–Fe pairs at 3.72 Å. The real crystal's pattern can be another.", "The values leave out spin–orbit coupling.", "The remaining notes are on the crystal's structure and ground state.", "In our tests on oxides, the gap in r²SCAN with a U missed measured ones by 0.5 eV on average, and was about as often too wide as too narrow.", "With spin–orbit coupling a gap in r²SCAN+U is usually too narrow, so it needn't be nearer the real one than the gap without.", "r²SCAN+U can choose the wrong magnetic order, or give one to a crystal that really has none."], "structure": {"cell": {"a": 3.721, "c": 9.536}, "sites": [["Bi", "1a", 0, 0, 0], ["Bi", "1a", 0, 0, 0.4936], ["Co", "1b", 0.5, 0.5, 0.2123], ["Fe", "1b", 0.5, 0.5, 0.7105], ["O", "1b", 0.5, 0.5, 0.3971], ["O", "1b", 0.5, 0.5, 0.9004], ["O", "2c", 0.5, 0, 0.1383], ["O", "2c", 0.5, 0, 0.6327]], "relaxed_in": "r²SCAN+U (U = 2.3 eV on Co and 2.5 eV on Fe)", "starting_structure": "a calculated one from the Materials Project"}, "values": {"is_altermagnet": false, "largest_spin_moment_within_a_sphere_μB": 3.7}, "ground_state": {"method": "r²SCAN+U", "program": "dft", "energy_above_hull_meV_per_atom": 34, "magnetic_order": "antiferromagnetic"}, "notes_on_the_results": {"notes": ["It isn't an altermagnet, since a translation takes one spin's atoms to the other's, which makes the two spins' bands the same at every k-point. None of the orders that were searched is one."]}}